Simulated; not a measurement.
{"formula": "C32H28N4NiO8", "space_group": "P-1", "property": "refractive index and optical absorption", "method": {"name": "r²SCAN+rVV10 by independent particles, moved to HSE06's gap, without excitons, local fields, phonons or spin–orbit coupling", "program": "dft", "known_error": "We have no test on magnets, and in our tests on 54 other crystals with direct gaps over 1.2 eV, it missed the refractive index measured below the gap by 3% on average."}, "notes": ["In a magnet one shift for all transitions is crude, and those within an ion's own shell, which colour many such crystals, are missing. Local fields would lower the index and the absorption most for light polarised perpendicular to its layers. In our tests on four layered semiconductors, that index less the one within the layers was 0.2 to 0.6 too high, so a large birefringence may be half the real one, and a small one many times too small or of the wrong sign.", "The onsets share the error of HSE06's gap. In our tests on 44 magnetic insulators of 3d metals, HSE06 missed the measured gap, mostly an edge of absorption, by 0.7 eV on average, and was usually too wide.", "Coordinates of k are in the reciprocal axes of the conventional cell.", "The remaining notes are on the crystal's structure and ground state.", "Without a U, the gap in r²SCAN+rVV10 of a compound with moments on an open d shell can be several times too narrow.", "r²SCAN+rVV10 can choose the wrong magnetic order, or give one to a crystal that really has none."], "caution": "Some of these results are doubtful; see the notes after them.", "values": {"refractive_index_at_long_wavelengths": 1.74, "electronic_permittivity": 3.03, "refractive_index_at_589_nm": 1.78, "refractive_index_at_589_nm_by_polarisation": {"at 23° from c": 1.6, "at 41° from b": 1.8, "at 28° from a": 1.93}, "birefringence_at_long_wavelengths": 0.292, "birefringence_at_589_nm": 0.332, "abbe_number": 24, "onset_of_direct_absorption_at_1_per_μm_eV": 4.4, "onset_above_band_gap_eV": 0.8, "onset_of_direct_absorption_at_10_per_μm_eV": 4.48, "direct_absorption_at_589_nm_per_μm": 0, "efficiency_of_an_ideal_solar_cell_0.5_μm_thick_by_direct_absorption_percent": 0.2}, "structure": {"cell": {"a": 7.457, "b": 10.567, "c": 10.661, "alpha": 61.64, "beta": 88.8, "gamma": 74.69}, "sites": [["N", "2i", 0.0626, 0.697, 0.6409], ["N", "2i", 0.1126, 0.1697, 0.8667], ["H", "2i", 0.0817, 0.3781, 0.4606], ["H", "2i", 0.0641, 0.7163, 0.7264], ["H", "2i", 0.139, 0.664, 0.2084], ["H", "2i", 0.0755, 0.9441, 0.6506], ["H", "2i", 0.1561, 0.3977, 0.2953], ["H", "2i", 0.1711, 0.8852, 0.2617], ["H", "2i", 0.1807, 0.4695, 0.0111], ["H", "2i", 0.1244, 0.0632, 0.1654], ["H", "2i", 0.2525, 0.1105, 0.6471], ["H", "2i", 0.3545, 0.4822, 0.6834], ["H", "2i", 0.3742, 0.0175, 0.9306], ["H", "2i", 0.4587, 0.2504, 0.0729], ["H", "2i", 0.4713, 0.7922, 0.4185], ["H", "2i", 0.4574, 0.7882, 0.1839], ["Ni", "1a", 0, 0, 0], ["C", "2i", 0.0332, 0.4086, 0.351], ["C", "2i", 0.0118, 0.3138, 0.7936], ["C", "2i", 0.0913, 0.431, 0.7252], ["C", "2i", 0.1588, 0.7574, 0.5307], ["C", "2i", 0.1773, 0.7543, 0.9336], ["C", "2i", 0.2036, 0.9464, 0.6012], ["C", "2i", 0.2649, 0.8562, 0.5355], ["C", "2i", 0.2856, 0.3947, 0.7325], ["C", "2i", 0.2995, 0.1359, 0.8717], ["C", "2i", 0.3023, 0.0396, 0.5989], ["C", "2i", 0.3207, 0.4825, 0.0063], ["C", "2i", 0.3442, 0.6233, 0.9654], ["C", "2i", 0.3911, 0.245, 0.806], ["C", "2i", 0.4258, 0.8608, 0.4696], ["C", "2i", 0.4684, 0.0459, 0.5329], ["C", "2i", 0.4757, 0.3599, 0.0409], ["O", "2i", 0.0247, 0.7616, 0.8775], ["O", "2i", 0.1804, 0.9664, 0.1668], ["O", "2i", 0.1626, 0.731, 0.4285], ["O", "2i", 0.2023, 0.8481, 0.9681]], "relaxed_in": "r²SCAN+rVV10", "starting_structure": "a measured one from the Crystallography Open Database"}, "ground_state": {"method": "r²SCAN+rVV10", "program": "dft", "energy_above_hull_meV_per_atom": 162, "magnetic_order": "ferromagnetic", "kind_of_order_is_decided_in_this_method": false}, "notes_on_the_results": {"notes": ["Every transition is moved up by 1.44 eV, which makes the least direct gap 3.60 eV, as in HSE06. That is also its band gap.", "The transition across r²SCAN+rVV10's least direct gap, at the zone-boundary point k = (0, 0, 0.5), is weak: its Kane energy 2|p|²/m is 0.02 eV, as a mean over polarisations. The first transition at that point whose mean Kane energy is 1 eV or more lies 1.51 eV higher.", "Direct absorption that is under 1 per μm, but can still matter in a thick piece, begins at the least direct gap of 3.60 eV.", "Some polarisation reaches 1 per μm at 3.76 eV, but from 3.83 to 4.06 eV none does, and only at 4.87 eV do they all. The first polarisation lies at 46° from b and the last at 17° from c, 77° apart. In between, the strongest absorption falls back to 0.00 per μm, at 3.90 eV.", "Up to 11 eV, the mean ε₂, smoothed by 0.1 eV, has 5 peaks, of which the lowest in energy and the most prominent are 1.2 at 4.7 eV, 4.1 at 5.4 eV, 3.1 at 6.1 eV and 1.7 at 8.7 eV.", "A weaker band lies below the main absorption, and the onset at 1 per μm may be either's.", "The remaining notes are on the crystal's structure and ground state.", "Its volume ends 6% smaller than in the measured structure from which it began. The calculation leaves out thermal and zero-point expansion.", "The magnetic order is undecided, since the lowest states are too close to rank with confidence. The spins lie 7.5 Å or more apart and hardly couple, so they would be paramagnetic at all but the lowest temperatures."]}, "run_times": {"this_property": ["HSE06 single point with band energies (73 atoms, 12 k-points, bands at 6 k-points, spin-polarised): 2.0 min on 32 vCPUs (Intel Xeon).", "r²SCAN+rVV10 single point with independent-particle optics (73 atoms, 64 k-points, 300 bands, k·p interpolation between the k-points, spin-polarised): 4.0 min on 16 vCPUs (AMD EPYC).", "r²SCAN+rVV10 single point with independent-particle optics (73 atoms, 64 k-points, 1 k-point for the optics, 99 empty bands, spin-polarised): 3.6 min on 16 vCPUs (AMD EPYC).", "Together these used 3.1 vCPU-hours."]}}